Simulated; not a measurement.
{"formula": "SrAgCrTe3", "space_group": "P2_1/m", "property": "band gap", "method": {"name": "HSE06, without phonons or spin–orbit coupling", "program": "dft", "known_error": "In our tests on 44 magnetic insulators of 3d metals, HSE06 missed the measured gap, mostly an edge of absorption, by 0.7 eV on average, and was usually too wide."}, "notes": ["Whether the gap is direct is judged in the zone of the magnetic cell, which is twice as large as the crystal's primitive cell and folds its bands.", "Spin–orbit coupling, which is left out, may narrow or close this gap.", "In our tests on 257 tellurides, it took 0.2 eV off the gap in the median, and up to 0.6.", "HSE06 can open a false gap in a magnetic chalcogenide, pnictide or intermetallic compound of V, Cr, Fe, Co or Ni that is really a metal, or make a real gap far too wide: in one of our tests three times the measured one.", "HSE06 with spin–orbit coupling isn't set up here for magnets.", "The remaining notes are on the crystal's structure and ground state.", "The ground state's band edges weren't searched for again with spin–orbit coupling, so its gap with that may be too wide. The ground state's two gaps alone don't show whether spin–orbit coupling has inverted the bands.", "r²SCAN+rVV10 can choose the wrong magnetic order, or give one to a crystal that really has none."], "caution": "The crystal's structure or ground state is in some doubt; see the notes after the results.", "values": {"band_gap_eV": 0.48, "gap_type": "direct", "least_direct_gap_eV": 0.48, "band_gap_with_spin_orbit_eV": null}, "structure": {"cell": {"a": 8.155, "b": 4.256, "c": 9.749, "beta": 105}, "sites": [["Ag", "2e", 0.0765, 0.25, 0.0884], ["Sr", "2e", 0.2099, 0.25, 0.7708], ["Cr", "2e", 0.672, 0.25, 0.6532], ["Te", "2e", 0.1108, 0.25, 0.3801], ["Te", "2e", 0.5544, 0.25, 0.3642], ["Te", "2e", 0.7111, 0.25, 0.9537]], "relaxed_in": "r²SCAN+rVV10", "starting_structure": "a calculated one from the Open Quantum Materials Database"}, "ground_state": {"method": "r²SCAN+rVV10", "program": "dft", "energy_above_hull_meV_per_atom": 54, "band_gap_eV": 0.18, "band_gap_with_spin_orbit_eV": 0.09, "magnetic_order": "antiferromagnetic"}, "notes_on_the_results": {"notes": ["The remaining notes are on the crystal's structure and ground state.", "Calculated moments can open a gap as narrow as this crystal's in one that is really a metal, as r²SCAN's do in TaSe₂, though a real gap may also be wider."]}, "run_times": {"this_property": ["HSE06 single point with band energies, 3 runs (24 atoms, 15 k-points, bands at 7 k-points, spin-polarised): 64 to 76 s each on 32 vCPUs (AMD EPYC), summing to 3.6 min.", "PBEsol+U single point, 6 runs (24 atoms, 6 k-points, spin-polarised): 17 to 37 s each on 4 vCPUs (AMD EPYC), summing to 2.9 min.", "PBEsol+U search for the lowest filling of the orbitals (24 atoms, 6 k-points, spin-polarised, light settings): 33 s on 4 vCPUs (AMD EPYC).", "Together these used 2.1 vCPU-hours."]}}